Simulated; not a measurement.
{"step": "CCHCHCHC* → CCHCHCC* + H*", "face": "CoAl(110)", "about": "Part of a network of reactions for the thermal atomic layer deposition of CoAl on itself. The slab was cut from the crystal at rev-vdW-DF2's lattice (a = 2.839 Å), and is 6.2 Å thick, with its lowest 50% of atoms held and Al and Co outermost. It's the face that NiAl and RhAl have lowest in rev-vdW-DF2, and its surface energy is 5% above that of CoAl's own lowest, (210), at the middle of the film's range of chemical potentials. In rev-vdW-DF2's tests of this slab with Cl, CO and an adatom, a finer k-mesh than the energies' moved an energy of adsorption by up to 0.02 eV (0.8%), a wider cell (where the site was the same) by 0.006 eV (0.3%), and more held layers by 0.04 eV (1.9%), where the percentages are of those energies' mean size. The clean slab has no moment in rev-vdW-DF2, but r²SCAN+rVV10 has a magnetic state that is 41 meV an atom lower, which isn't used.", "method": "Plane-wave PAW DFT in our DFT code. rev-vdW-DF2 made the structures and vibrations, from starts that learned potentials proposed, and r²SCAN+rVV10, optB88-vdW and RPBE are single points on those structures. optB88-vdW is close kin to rev-vdW-DF2, so their agreement shows little, and RPBE has no dispersion, so it binds large fragments too weakly. A star marks what is adsorbed. Each fragment is alone in its cell on a clean face, where a film that grows is crowded and rough. Energies are electronic, with no zero-point energy unless they say so. The slab is Al32Co32, with its lowest 32 atoms held, in a cell of 0.91 nm² by 22.5 Å, with a dipole correction. Its k-mesh is 2×2 shifted for structures and 3×3 shifted for energies, which are extrapolated from a Gaussian smearing of 0.2 eV. Each energy had a search for lower electronic states. rev-vdW-DF2's also tested for a magnet, and the other methods have spin only where it found one. Wavenumbers are with the slab held still, so by the reduced mass the stretch of a bond to one of its atoms is too low, by up to about half where that atom is much the lighter. Reactants and products are each at their lowest found, and apart, from runs that aren't among those timed here. Atoms count as bonded within 1.22 times the sum of their covalent radii plus 0.1 Å, and hollows of different stacking aren't told apart.", "search": "The learned potential PET-MAD began 18 scans and 40 guesses with the bonds half made, and refined the lowest, which it also tried at 24 other places. Another learned potential climbed from 32 copies of the lowest tops. DFT tried 3 of the lowest paths, and a lower one may exist. Moves between sites and conformers are taken to be faster than the step. One calculator jumped between all these structures, which is the likely cause of any warning on its trajectory's energy.", "known_errors": ["Against 15 barriers of small molecules on Ru, Rh, Ir and NiAl, derived from measurements (three are those of functionals that match molecular beams, one of them RPBE), the mean absolute error was 0.41 eV (46% of the mean size) in rev-vdW-DF2, 0.50 (55%) in r²SCAN+rVV10, 0.35 (39%) in optB88-vdW and 0.16 (18%) in RPBE. On average rev-vdW-DF2 put the 7 from the gas 0.56 eV (77%) too low, the 5 splittings on the surface 0.29 eV (31%) too low and the 3 recombinations 0.28 eV (22%) too high. In rev-vdW-DF2, 29 differences between them of over 0.2 eV (0.87 on average) were 58% off, and 86% had the right sign. So rev-vdW-DF2 missed our pass mark (0.2 eV and 25%, with differences under 50% off and 85% right in sign). RPBE met it. Trends between faces are barely tested. No measured case had a halogen, a precursor or a large ligand, or was on Mo or a silicide.", "A random 162 steps were searched again on PET-MAD alone, about three times as hard and from another seed. In rev-vdW-DF2 its top was over 0.1 eV lower (about 14% of a typical barrier) in 24, and that much higher in 11. Only 10 of the lower ones were converged saddles that lead to the products, and those were at most 0.5 eV lower.", "As a test of the program alone, VASP made r²SCAN+rVV10 single points on the same structures for 1099 steps of smaller fragments without spin. Its barriers differed from our DFT code's by a mean 0.004 eV (0.6% of their mean size), and by at most 0.03."], "outcome": "The top is a saddle that was converged on DFT's forces, with a negative curvature along its mode. DFT relaxations from its two sides gave the structures before and after it. Those could stop at 0.05 eV/Å, so either may be a shelf and no true minimum.", "top_above_the_reactants_eV": {"rev-vdW-DF2": 1.83, "r²SCAN+rVV10": 1.78, "optB88-vdW": 1.93, "RPBE": 2.08, "range": "0.30 eV, 16% of their mean size (0.15 eV without RPBE)"}, "reaction_energy_eV": {"rev-vdW-DF2": 0.36, "r²SCAN+rVV10": 0.25, "optB88-vdW": 0.44, "RPBE": 0.56, "range": "0.31 eV, 77% of their mean size (0.19 eV without RPBE)", "signs": "agree"}, "rates": {"about": "By transition-state theory, at kT/h over the highest in free energy of the top and the two sides, with no tunnelling, diffusion or count of equivalent paths. Where two fragments meet, a constant is per site, and is to be multiplied by both coverages. The adsorbate's atoms vibrate harmonically on a rigid slab, with imaginary modes and those under 50 cm⁻¹ raised to that, which understates the entropy of what is loosely bound.", "°C": [200, 300, 400], "forward": {"rev-vdW-DF2_zero_point_change_to_the_top_eV": -0.2, "rev-vdW-DF2_prefactor_over_the_top_at_300_°C_per_s": "6.2e+12", "log10_rate_constant_per_s": {"rev-vdW-DF2": [-4.7, -1.6, 0.7], "r²SCAN+rVV10": [-4.2, -1.1, 1.0], "optB88-vdW": [-5.7, -2.4, -0.1], "RPBE": [-7.3, -3.7, -1.2], "range": [3.1, 2.6, 2.2], "range_without_RPBE": [1.5, 1.3, 1.1]}}, "backward": {"rev-vdW-DF2_zero_point_change_to_the_top_eV": -0.03, "rev-vdW-DF2_prefactor_over_the_top_at_300_°C_per_s": "2.2e+12", "log10_rate_constant_per_s": {"rev-vdW-DF2": [-3.0, -0.3, 1.6], "r²SCAN+rVV10": [-3.7, -0.9, 1.1], "optB88-vdW": [-3.2, -0.5, 1.4], "RPBE": [-3.5, -0.7, 1.2], "range": [0.7, 0.6, 0.5], "range_without_RPBE": [0.7, 0.6, 0.5]}}}, "in_rev-vdW-DF2": {"apart": {"CCHCHCHC*": "C to 2 Al and 2 Co (×2)", "CCHCHCC*": "C to 2 Al and 2 Co (×2); C to 1 Co", "H*": "H to 2 Co"}, "along_the_path": {"before": {"eV_against_the_top_on_the_structures_mesh": -1.09, "parting_C2–H3_Å": 1.1, "bonded": "C to 1 Al and 2 Co (×2)"}, "top": {"eV_against_the_top_on_the_structures_mesh": 0.0, "parting_C2–H3_Å": 1.55, "bonded": "C to 1 Al and 2 Co (×2); C to 1 Al and 1 Co; H to 1 Co"}, "after": {"eV_against_the_top_on_the_structures_mesh": -1.07, "parting_C2–H3_Å": 3.51, "bonded": "C to 1 Al and 2 Co; C to 1 Al; H to 2 Co; C to 2 Al and 2 Co"}}, "at_the_top": {"bonds_to_the_slab_Å": {"C1–Co(s)": [1.78, 2.13], "C1–Al(s)": [2.14], "C2–Co(s)": [2.18], "C2–Al(s)": [2.37], "H3–Co(s)": [1.57], "C8–Co(s)": [1.83, 1.86], "C8–Al(s)": [2.2]}, "own_bonds_Å": {"C1–C2": 1.32, "C2–C4": 1.45, "C4–H5": 1.09, "C4–C6": 1.37, "C6–H7": 1.1, "C6–C8": 1.44}, "bader_charge_e": -1.79, "bader_charges_e": {"C1": -0.68, "C2": -0.33, "H3": -0.08, "C4": 0.03, "H5": 0.05, "C6": -0.01, "H7": 0.06, "C8": -0.83}, "work_function_eV": {"clean": 5.0, "with_it": 4.42}, "d_band_centre_of_the_bonded_atoms_when_clean_eV": -0.72, "largest_move_of_a_slab_atom_Å": 0.26, "wavenumbers_cm-1": "847i 121 166 233 293 320 358 406 432 473 480 557 686 717 884 951 1100 1151 1339 1431 1602 1719 3015 3066", "structure_Å": "C1 0.00 0.00 1.17; C2 -0.07 -1.14 1.83; H3 -1.33 -1.95 1.44; C4 0.70 -1.91 2.78; H5 0.26 -2.18 3.74; C6 1.96 -2.36 2.46; H7 2.54 -2.90 3.22; C8 2.54 -2.23 1.15; Al(s) 1.16 -1.16 -0.20; Co(s) 0.27 1.15 -0.16; Co(s) -1.33 -1.22 0.05; Co(s) 2.03 -3.45 -0.16; Co(s) 3.54 -1.31 -0.08"}}, "notes_on_the_results": {"doubts": ["CCHCHCHC* has a moment, but r²SCAN+rVV10 would make the whole slab a magnet. So that method ran without spin, and its energy includes rev-vdW-DF2's change with spin, of -0.00 eV."]}, "run_times": ["a search for a fragment's poses with the learned potential PET-MAD (72 atoms): 495 s on 16 vCPUs (AMD EPYC).", "a search for a step's saddles with the learned potential PET-MAD (72 atoms): 1,147 s on 16 vCPUs (AMD EPYC).", "rev-vdW-DF2 search for a saddle and its ends in our DFT code, with the learned potential PET-MAD choosing the steps, 2 runs (72 atoms): 433 to 705 s each on 16 vCPUs (AMD EPYC).", "rev-vdW-DF2 relaxation of a slab in our DFT code (64 atoms): 17 s on 16 vCPUs (AMD EPYC).", "rev-vdW-DF2 single point on a slab in our DFT code, with a search for lower electronic states, 3 runs (64 to 72 atoms): 11 to 502 s each on 16 vCPUs (AMD EPYC).", "r²SCAN+rVV10 single point on a slab in our DFT code, with a search for lower electronic states, 2 runs (64 to 72 atoms): 62 to 143 s each on 16 vCPUs (AMD EPYC).", "optB88-vdW single point on a slab in our DFT code, with a search for lower electronic states, 2 runs (64 to 72 atoms): 23 to 94 s each on 16 vCPUs (AMD EPYC).", "RPBE single point on a slab in our DFT code, with a search for lower electronic states, 2 runs (64 to 72 atoms): 15 to 27 s each on 16 vCPUs (AMD EPYC).", "searches for saddles and their ends with a learned potential, and not DFT (72 atoms): 27 s on one shared H100.", "rev-vdW-DF2 force constants of an adsorbate by finite differences in our DFT code, 2 runs (72 atoms): 311 to 314 s each on 16 vCPUs (AMD EPYC)."]}